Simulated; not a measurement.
{"property": "core-level binding energies and their shifts (XPS)", "surface": "bare Ge(100), with buckled dimers (p(2×2))", "species": "What this step leaves on the surface.", "step": "Dissociative adsorption, on bare Ge(100), with buckled dimers (p(2×2)): Ti(NMe₂)₄ dissociates at its bond to NMe₂", "equation": "Ti(NMe₂)₄ → Ti(NMe₂)₃* + NMe₂*", "notation": "A star marks what is bound to the surface. NMe₂ is dimethylamido.", "molecules": ["Ti(NMe₂)₄, tetrakis(dimethylamido)titanium (TDMAT)"], "structure_from": "r²SCAN+rVV10 in our DFT code relaxed it, after a search with a learned potential. In that functional the step's energy is -2.46 eV, where a negative one is downhill. That doesn't show that the step occurs, and the product may have lower forms.", "series": ["Core levels after a step on several surfaces: Ti(NMe₂)₄ dissociates at its bond to NMe₂, changing the surface", "Core levels after a step on bare Ge(100), with buckled dimers (p(2×2)): M(NMe₂)₄ dissociates at its bond to NMe₂, changing the central atom M", "Core levels after a step on bare Ge(100), with buckled dimers (p(2×2)): TiL₄ dissociates at its bond to L, changing the ligand L", "Core levels after a step on bare Ge(100), with buckled dimers (p(2×2)): Ti(NMe₂)₄ loses one NMe₂ after another, the first as it arrives from the gas, changing the number of ligands already lost"], "slab": "The slab was cut from the bulk crystal, with 7 atomic layers and an H-capped back. The lowest 2 layers and their H are held. Here its cell has 56 Ge, 40 H, Ti, 8 C and 4 N in all, on 1.28 nm², which makes 0.78 of the added species per nm². The p(2×2) buckling stands in for the real face's closely related c(4×2).", "definition": "A binding energy is the energy that takes one electron out of that atom's core shell, with the other electrons relaxed and the nuclei held, as in the main line of an X-ray photoelectron spectrum (XPS). It counts from the clean face's vacuum level, with the substrate's own lines held where they are on the clean face, as spectra are aligned in practice. A measured spectrum counts from the sample's Fermi level, and so lies several eV lower, so it's the distances between the lines here, the substrate's included, that compare with one. A shift is this line less the other, so that a positive one is a higher binding energy. Its initial-state part is the change in the depth of the shell's Kohn–Sham level without a hole, and its final-state part is the rest, which is negative where the hole is better screened. Satellites, multiplets and vibrations are left out.", "method": "Plane-wave PAW DFT in VASP 6.6.1, in r²SCAN, HSE06 and PBEsol, all on that one structure, with a cutoff of 450 eV, real-space projectors, Gaussian smearing of 0.05 eV, a shifted 2×2 mesh, and the Coulomb kernel cut off across the vacuum. The PAW files are Ge_d, H, Ti_sv, C and N_GW. Each energy is the difference of two self-consistent total energies, with and without the hole (ΔSCF). The hole is spherical and has no spin, and the rest of the core is frozen. The runs have no spin. The electron leaves the slab. Our own classical correction turns the thin slab, with a hole in every cell, into a thick solid with one hole. It treats the hole as a charge in a layered dielectric (after Komsa and Pasquarello, Phys. Rev. Lett. 110, 095505, 2013), whose permittivity is the slab's own answer to a field in r²SCAN. With a hole the bands' fillings are held, with few or no empty bands, so VASP's warnings of too few bands and of their order are expected. The energy is minimised until a step gains under 3 meV, or for at most 16 steps (twice, if those still gain over 30), in PBEsol from the ground state's orbitals, and then in each other functional from the last one's. That aims at the state which grows out of the ground state, though where the hole pulls an empty level down, electrons can drift into it. Ge's 3d shell is in the valence, so a hole in its 3p shell stands in for one in 3d. HSE06 took one point of that mesh, plus r²SCAN's change from there to the whole mesh. Charges are Bader's, from critic2, and count the hole's own. They're only a rough guide to a shift, since a hole makes its atom's basin swell, and the border between two atoms of one element moves easily. So a species' gain of Bader electrons overstates what the hole draws from the slab, most of all where its atom is bonded to the surface. A bond here is a distance within about 0.4 Å of the sum of two covalent radii.", "scale": "The calculation gives only differences, so each functional is made to match one measured line of each element, which no shift depends on: Ti 2p3/2 at 453.8 eV from the Fermi level in titanium (as given by the X-Ray Data Booklet), with HSE06 made to match r²SCAN on TiCl4 gas instead; N 1s at 405.52 eV in NH3 gas (as given by Jana and Herbert, 2023); C 1s at 290.84 eV in CH4 gas (as given by Wang and Chong, 2025); Ge 3d5/2 at 36.85 eV in GeH4 gas (our estimate from the unresolved doublet's 36.9 eV in Perry and Jolly, 1973, on a later calibration). ", "known_errors": "Our lab check was on bare and ended faces of Si, Ge, diamond and SiC, small organic molecules on Si and Ge, and bare III–V faces. r²SCAN missed 31 measured shifts between two lines of one element in one sample by 0.12 eV on average, or 25% of their mean size (HSE06 by 0.12 eV and PBEsol by 0.14 eV), and by 0.6 at most, and had the right sign in 24 of the 25 of 0.2 eV or more. It missed 6 distances between lines of unlike elements by 0.17 eV on average, or 0.06% (HSE06 by 0.16 eV and PBEsol by 0.24 eV), and by 0.3 at most. In a change of those from one species or surface to another it missed by 0.23 eV, or 25% of the changes' mean size. That met our own marks. It had no case like this one, with such a species on this sort of substrate, so these values' errors may be larger. A transition metal's own line in a compound is less sure: r²SCAN missed 6 measured shifts of Ti, Cr, Fe and Co between gases by 0.45 eV on average, or 18% (HSE06 by 0.30 eV). The scale of Ti is set in a metallic crystal, and carries over to other materials less well. On such scales r²SCAN's binding energies of gases were off from measurements by -0.1 to +0.1 eV for Sn, -1.2 to -0.3 eV for Ti, -1.1 to -0.3 eV for Cr, +0.3 to +0.4 eV for Fe and +0.2 to +0.9 eV for Co (at most 0.3%), and no other element was tested. A distance between such a line and another element's has that error too, and shifts between like compounds should be surer. On the molecules by which we chose the PAW files, r²SCAN's shifts differed on average from those of all-electron PySCF, whose whole core relaxes, by 0.09 eV for Ti (3%; 3 molecules; 0.10 eV in the final-state part alone), 0.04 eV for N (1%; 8 molecules; 0.02 eV in the final-state part alone), 0.05 eV for C (1%; 10 molecules; 0.03 eV in the final-state part alone) and 0.04 eV for Ge (1%; 5 molecules; 0.10 eV in the final-state part alone). In tests on a few insulators and semiconductors, a line moved by 0.03 eV on average and 0.16 at most with the holes twice as far apart, at the same coverage (21 holes, in PBEsol); by 0.03 eV on average and 0.10 at most with a thicker slab (9 holes, in PBEsol); by 0.01 eV on average and 0.08 at most with a finer k-mesh (15 holes, in PBEsol); by 0.03 eV on average and 0.13 at most with a cutoff of 600 eV and exact projectors (9 holes, in r²SCAN). No shift of a surface species from a free molecule was checked against measurements, and such a one also has the error of the face's vacuum level. The lines are for this coverage, and include the field of the species in the other cells. In three PBEsol tests outside metals, a quarter of the coverage moved a line by 0.14 to 0.37 eV, or 14 to 27% of the species' change to the vacuum level. A line also depends on its structure: bonds 0.02 Å shorter moved one molecule's Hf 4f by 0.22 eV.", "substrate": {"about": "Its own lines are of a hole on one atom near the clean slab's middle, which is only 4 Å under its outermost atoms, moved by their initial-state shifts to the mean of that element's atoms there.", "binding_energy_eV": {"Ge 3d5/2": {"r²SCAN": 33.8, "HSE06": 33.82, "PBEsol": 33.82}}, "standard_deviation_of_those_atoms'_levels_in_r²SCAN_eV": {"Ge": 0.07}, "electronic_permittivity_in_the_slab's_middle_in_r²SCAN": 17.0, "change_of_the_vacuum_level_from_the_clean_face's_in_r²SCAN_eV": -1.34}, "lines": [{"line": "Ti 2p3/2", "atom": "Ti1", "which_is": "Ti in C6H18N3Ti, bonded to 3 N, and to 2 Ge of the surface", "atoms_like_it_with_itself": 1, "bond_lengths_ang": {"N": [1.87, 1.88, 2.15], "surface Ge": [2.59, 3.16]}, "height_over_the_clean_face's_outermost_heavy_atom_ang": 1.4, "doubt": "Its energy was slow to settle, probably as electrons drifted into a level that the hole pulls down. So every functional's value may include some or all of that transfer, and a measured line may be split, or lie higher. ", "binding_energy_eV": {"r²SCAN": 460.4, "HSE06": 460.25, "PBEsol": 460.13}, "shifts": [{"from": "free Ti(NMe2)4's Ti bonded to 4 N", "eV": {"r²SCAN": -0.17, "HSE06": -0.31, "PBEsol": -0.18}, "initial-state_part_in_r²SCAN_eV": 2.21, "final-state_part_in_r²SCAN_eV": -2.38}], "in_r²SCAN": {"bader_charge_without_and_with_the_hole_e": [1.84, 1.48], "species'_gain_of_bader_electrons_with_the_hole": 0.75, "correction_for_the_hole's_images_already_included_eV": 2.53}}, {"line": "N 1s", "atom": "N2", "which_is": "N in C6H18N3Ti, bonded to 2 C and Ti, and to Ge of the surface", "atoms_like_it_with_itself": 1, "bond_lengths_ang": {"C": [1.47, 1.47], "Ti": [2.15], "surface Ge": [2.02]}, "height_over_the_clean_face's_outermost_heavy_atom_ang": 1.2, "binding_energy_eV": {"r²SCAN": 403.82, "HSE06": 403.85, "PBEsol": 403.87}, "shifts": [{"from": "free Ti(NMe2)4's N bonded to 2 C and Ti", "eV": {"r²SCAN": 0.98, "HSE06": 0.96, "PBEsol": 0.88}, "initial-state_part_in_r²SCAN_eV": 2.8, "final-state_part_in_r²SCAN_eV": -1.82}], "in_r²SCAN": {"bader_charge_without_and_with_the_hole_e": [-1.3, -1.23], "species'_gain_of_bader_electrons_with_the_hole": 0.37, "correction_for_the_hole's_images_already_included_eV": 2.55}}, {"line": "C 1s", "atom": "C3", "which_is": "C in C6H18N3Ti, bonded to 3 H and N", "atoms_like_it_with_itself": 6, "bond_lengths_ang": {"H": [1.09, 1.09, 1.1], "N": [1.47]}, "height_over_the_clean_face's_outermost_heavy_atom_ang": 0.9, "binding_energy_eV": {"r²SCAN": 290.43, "HSE06": 290.41, "PBEsol": 290.27}, "shifts": [{"from": "free Ti(NMe2)4's C bonded to 3 H and N (the mean of 8 such atoms, at 290.83 eV in r²SCAN, which lie from 290.77 to 290.88)", "eV": {"r²SCAN": -0.4, "HSE06": -0.44, "PBEsol": -0.53}, "initial-state_part_in_r²SCAN_eV": 1.53, "final-state_part_in_r²SCAN_eV": -1.93}], "in_r²SCAN": {"bader_charge_without_and_with_the_hole_e": [0.27, -0.81], "species'_gain_of_bader_electrons_with_the_hole": 0.22, "range_of_the_like_atoms'_initial-state_shifts_from_this_one_eV": [-0.16, 0.26], "correction_for_the_hole's_images_already_included_eV": 2.52}}, {"line": "N 1s", "atom": "N4", "which_is": "N in C2H6N, bonded to 2 C, and to Ge of the surface", "atoms_like_it_with_itself": 1, "bond_lengths_ang": {"C": [1.45, 1.45], "surface Ge": [1.88]}, "height_over_the_clean_face's_outermost_heavy_atom_ang": 1.3, "binding_energy_eV": {"r²SCAN": 402.59, "HSE06": 402.55, "PBEsol": 402.7}, "shifts": [{"from": "free Ti(NMe2)4's N bonded to 2 C and Ti", "eV": {"r²SCAN": -0.25, "HSE06": -0.35, "PBEsol": -0.3}, "initial-state_part_in_r²SCAN_eV": 1.29, "final-state_part_in_r²SCAN_eV": -1.54}], "in_r²SCAN": {"bader_charge_without_and_with_the_hole_e": [-1.27, -1.2], "species'_gain_of_bader_electrons_with_the_hole": 0.31, "correction_for_the_hole's_images_already_included_eV": 2.56}}, {"line": "N 1s", "atom": "N5", "which_is": "N in C6H18N3Ti, bonded to 2 C and Ti", "atoms_like_it_with_itself": 2, "bond_lengths_ang": {"C": [1.45, 1.45], "Ti": [1.88]}, "height_over_the_clean_face's_outermost_heavy_atom_ang": 3.0, "binding_energy_eV": {"r²SCAN": 403.17, "HSE06": 403.17, "PBEsol": 403.26}, "shifts": [{"from": "free Ti(NMe2)4's N bonded to 2 C and Ti", "eV": {"r²SCAN": 0.33, "HSE06": 0.27, "PBEsol": 0.26}, "initial-state_part_in_r²SCAN_eV": 2.07, "final-state_part_in_r²SCAN_eV": -1.74}], "in_r²SCAN": {"bader_charge_without_and_with_the_hole_e": [-1.24, -1.19], "species'_gain_of_bader_electrons_with_the_hole": 0.42, "range_of_the_like_atoms'_initial-state_shifts_from_this_one_eV": [0.0, 0.08], "correction_for_the_hole's_images_already_included_eV": 2.79}}, {"line": "C 1s", "atom": "C6", "which_is": "C in C2H6N, bonded to 3 H and N", "atoms_like_it_with_itself": 2, "bond_lengths_ang": {"H": [1.09, 1.1, 1.11], "N": [1.45]}, "height_over_the_clean_face's_outermost_heavy_atom_ang": 1.5, "binding_energy_eV": {"r²SCAN": 290.04, "HSE06": 290.0, "PBEsol": 289.95}, "shifts": [{"from": "free Ti(NMe2)4's C bonded to 3 H and N (the mean of 8 such atoms, at 290.83 eV in r²SCAN, which lie from 290.77 to 290.88)", "eV": {"r²SCAN": -0.79, "HSE06": -0.85, "PBEsol": -0.85}, "initial-state_part_in_r²SCAN_eV": 0.84, "final-state_part_in_r²SCAN_eV": -1.63}], "in_r²SCAN": {"bader_charge_without_and_with_the_hole_e": [0.38, -0.76], "species'_gain_of_bader_electrons_with_the_hole": 0.18, "range_of_the_like_atoms'_initial-state_shifts_from_this_one_eV": [0.0, 0.1], "correction_for_the_hole's_images_already_included_eV": 2.62}}, {"line": "Ge 3d5/2", "atom": "Ge7", "which_is": "surface Ge bonded to 4 Ge, and to Ti of the species", "atoms_like_it_with_itself": 1, "bond_lengths_ang": {"Ge": [2.45, 2.49, 2.49, 2.51], "species Ti": [3.16]}, "height_over_the_clean_face's_outermost_heavy_atom_ang": -1.7, "binding_energy_eV": {"r²SCAN": 33.69, "HSE06": 33.73, "PBEsol": 33.71}, "shifts": [{"from": "the substrate's own line", "eV": {"r²SCAN": -0.11, "HSE06": -0.09, "PBEsol": -0.11}, "initial-state_part_in_r²SCAN_eV": -0.08, "final-state_part_in_r²SCAN_eV": -0.03}], "in_r²SCAN": {"bader_charge_without_and_with_the_hole_e": [-0.19, -0.5], "correction_for_the_hole's_images_already_included_eV": 2.35}}, {"line": "Ge 3d5/2", "atom": "Ge8", "which_is": "surface Ge bonded to 3 Ge, and to N of the species", "atoms_like_it_with_itself": 2, "bond_lengths_ang": {"Ge": [2.46, 2.48, 2.51], "species N": [1.88]}, "height_over_the_clean_face's_outermost_heavy_atom_ang": -0.5, "binding_energy_eV": {"r²SCAN": 33.88, "HSE06": 33.92, "PBEsol": 33.88}, "shifts": [{"from": "the substrate's own line", "eV": {"r²SCAN": 0.08, "HSE06": 0.1, "PBEsol": 0.05}, "initial-state_part_in_r²SCAN_eV": -0.06, "final-state_part_in_r²SCAN_eV": 0.14}], "in_r²SCAN": {"bader_charge_without_and_with_the_hole_e": [0.52, 0.27], "range_of_the_like_atoms'_initial-state_shifts_from_this_one_eV": [0.0, 0.23], "correction_for_the_hole's_images_already_included_eV": 2.38}}, {"line": "Ge 3d5/2", "atom": "Ge9", "which_is": "surface Ge bonded to 3 Ge, and to Ti of the species", "atoms_like_it_with_itself": 1, "bond_lengths_ang": {"Ge": [2.48, 2.51, 2.51], "species Ti": [2.59]}, "height_over_the_clean_face's_outermost_heavy_atom_ang": -0.3, "binding_energy_eV": {"r²SCAN": 33.47, "HSE06": 33.53, "PBEsol": 33.5}, "shifts": [{"from": "the substrate's own line", "eV": {"r²SCAN": -0.33, "HSE06": -0.29, "PBEsol": -0.32}, "initial-state_part_in_r²SCAN_eV": -0.29, "final-state_part_in_r²SCAN_eV": -0.04}], "in_r²SCAN": {"bader_charge_without_and_with_the_hole_e": [-0.3, -0.58], "correction_for_the_hole's_images_already_included_eV": 2.38}}], "agreement_of_the_functionals": {"shifts_whose_sign_they_agree_on": 7, "shifts_whose_sign_they_disagree_on": 0, "other_shifts_within_0.1_eV_of_zero_in_one_or_more": 2, "their_mean_span": "0.08 eV, or 21% of the shifts' mean size"}, "clean_face's_top_atoms'_binding_energies_in_r²SCAN_eV": ["Ge bonded to 3 Ge, 0.0 Å deep: 33.29", "Ge bonded to 4 Ge, 1.6 Å deep: 33.65", "Ge bonded to 3 Ge, 0.8 Å deep: 33.86"], "structure": {"about": "In Å, with z along the outward normal. The atoms with lines are numbered, and the rest of the species and the slab's nearest atoms follow.", "cell_ang": [[11.313, 0.0, 0.0], [0.0, 11.313, 0.0], [0.0, 0.0, 25.0]], "atoms": ["Ti1 0.00 0.00 0.00", "N2 -1.48 -1.53 -0.25", "C3 -2.76 -0.84 -0.51", "N4 3.95 -1.72 -0.14", "N5 0.86 -0.46 1.60", "C6 4.70 -2.94 0.01", "Ge7 0.02 -0.34 -3.15", "Ge8 3.61 -1.22 -1.92", "Ge9 1.86 0.57 -1.71", "C 4.47 -0.67 0.71", "H 4.43 -0.99 1.76", "H 5.52 -0.40 0.49", "H 3.87 0.24 0.61", "H 5.77 -2.83 -0.25", "H 4.29 -3.73 -0.63", "H 4.66 -3.29 1.05", "C -0.44 2.99 0.00", "N -0.76 1.65 0.43", "C -1.75 1.64 1.50", "H -1.37 3.53 -0.27", "H 0.20 2.98 -0.88", "H 0.05 3.57 0.79", "H -2.73 1.95 1.13", "H -1.85 0.63 1.92", "H -1.45 2.31 2.31", "C -1.70 -2.53 0.81", "H -3.13 -0.34 0.39", "H -3.52 -1.54 -0.85", "H -2.63 -0.08 -1.29", "H -1.91 -2.03 1.77", "H -2.55 -3.17 0.56", "H -0.82 -3.16 0.92", "C 1.37 -1.82 1.74", "C 1.12 0.34 2.77", "H 2.43 -1.81 2.00", "H 1.28 -2.38 0.81", "H 0.81 -2.36 2.53", "H 0.64 -0.08 3.66", "H 0.77 1.36 2.63", "H 2.20 0.38 2.97", "Ge -0.87 -2.36 -1.98", "Ge 1.33 -1.74 -4.67", "Ge 2.56 -3.11 -3.07", "Ge 5.54 -0.13 -3.03", "Ge 2.71 2.44 -3.09", "Ge -1.54 1.13 -4.41", "Ge -2.20 4.69 -2.35", "Ge -4.82 1.65 -1.50", "Ge 0.93 7.19 -1.43", "Ge -2.92 -3.27 -3.09", "Ge -3.88 6.34 -1.49", "Ge -3.09 2.54 -3.09", "Ge -0.07 5.57 -3.09", "Ge -5.62 5.45 -3.08"]}, "run_times": ["the ground state of a slab in VASP, in PBEsol and then r²SCAN, with its answer to a field (109 atoms): 1,607 s on 16 vCPUs (AMD EPYC).", "the ground state of a slab in VASP, in PBEsol and then r²SCAN and then HSE06 (109 atoms): 3,039 s on 16 vCPUs (AMD EPYC).", "a core hole of a slab in VASP, in PBEsol and then r²SCAN, 9 runs (109 atoms): 543 to 1,003 s each on 16 vCPUs (AMD EPYC, Intel Xeon).", "a core hole of a slab in VASP, in PBEsol and then r²SCAN and then HSE06, 9 runs (109 atoms): 1,529 to 2,859 s each on 16 vCPUs (AMD EPYC, Intel Xeon)."]}